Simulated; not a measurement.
{"material": "GaN with Mg on 8.33% of the cation sites and Sn on 8.33% of the cation sites, stress-free", "series": ["GaN with 4 Mg on cation sites and 4 X on cation sites, in a cell of 48 formula units, stress-free: the element X changes", "GaN with 4 X on cation sites and 4 Sn on cation sites, in a cell of 48 formula units, stress-free: the element X changes", "GaN with n Mg on cation sites and n Sn on cation sites, in a cell of 48 formula units, stress-free: the number n changes"], "method": "Plane-wave PAW DFT in our DFT code, with static nuclei, in a neutral periodic cell of 48 formula units, Ga40Mg4Sn4N48. Structures were searched with the learned potential PET-MAD, which also proposed the steps, and relaxed on r²SCAN+rVV10's forces at the k-point (¼, ¼, ¼). Values in r²SCAN, PBEsol and LDA are each relaxed again in that functional, on its own lattice, and HSE06's are single points on the r²SCAN+rVV10 structures. Energies, gaps and charges are taken on four k-points that include Γ, after a search for lower electronic states, which also tries spin in the main method, and in the others if the gap is narrow. A gap is between the last filled and the first empty level there, a defect's included. The smooth cutoff is centred at 570 eV, or 510 eV in HSE06. The cell's size and c/a are free, and it keeps its hexagonal or cubic shape. The cations are in one fixed quasi-random arrangement. Coordinations are Hoppe's effective ones, with their weighted bond lengths. The layered structure is the wurtzite's own cell, relaxed with each column's mean buckling held at zero, so it needn't be a minimum. Rock salt and zinc blende have a quasi-random arrangement of their own. Two cells' levels are lined up by the mean electrostatic potential at their N atoms. There is no vibrational, surface or interface energy.", "known_errors": ["The checks against measurements give mean differences, for r²SCAN+rVV10 unless another method is named. Our marks were set beforehand. A value's is in brackets, and changes between compositions or stresses have to be within 50% of their size, with 80% going the right way.", "The lattice constant a, against AlScN and GaScN films: 0.8% off on 13 values (mark 1%); the changes are 31% off; 9 of 9 go the right way. This met our marks.", "The ratio c/a, against AlScN, AlBN, GaScN and ZnMgO films: 0.9% off on 20 values (mark 1.5%); the changes are 33% off; 12 of 12 go the right way. This met our marks.", "The HSE06 gap, against AlScN, AlBN, AlYN and ZnMgO films: 12% off on 13 values (mark 10%); the changes are 39% off; 7 of 8 go the right way. This missed our marks.", "The dopant's share past which rock salt is lower than wurtzite, against where it first appears in films: 33% off on 4 values (mark 25%). This missed our marks. It's 49% against 35 to 40% in AlScN, 37% against 58% in ZnMgO, and 19% against 30% in AlCrN.", "Other dopants weren't checked, nor the effects of vacancies or strain.", "VASP's r²SCAN+rVV10 differs by 1% on 7 energies (of 339 meV per formula unit on average).", "In undoped crystals, on 33 energies (of 350 meV per formula unit on average), the differences from the RPA are 3% for r²SCAN+rVV10, 5% for r²SCAN, 9% for PBEsol, 6% for LDA and 4% for HSE06.", "A doped cell's stress-free phases are searched twice, the second time harder. So a lower form may remain.", "Another quasi-random arrangement of the dopants changed 36 energies between phases by 5% on average, and 27 meV per formula unit at most."], "energy_over_the_wurtzite_phase_meV_per_formula_unit": {"layered hexagonal (held flat)": {"r²SCAN+rVV10": 400.8, "r²SCAN": 407.8, "PBEsol": 383.9, "LDA": 397.5, "HSE06": 404.5, "methods_agree_on_the_sign": "yes"}, "rock salt": {"r²SCAN+rVV10": 709.3, "r²SCAN": 764.2, "PBEsol": 684.2, "LDA": 696.9, "HSE06": 775.7, "methods_agree_on_the_sign": "yes"}, "zinc blende": {"r²SCAN+rVV10": 5.6, "r²SCAN": 6.0, "PBEsol": 4.0, "LDA": 2.8, "HSE06": 10.3, "methods_agree_on_the_sign": "yes"}}, "lowest_of_these": {"r²SCAN+rVV10": "wurtzite", "r²SCAN": "wurtzite", "PBEsol": "wurtzite", "LDA": "wurtzite", "HSE06": "wurtzite"}, "changes": {"from": "GaN, stress-free", "the layered hexagonal (held flat) phase's energy over the wurtzite phase's, in meV per formula unit": {"r²SCAN+rVV10": -89.4, "r²SCAN": -87.6, "PBEsol": -84.2, "LDA": -89.5, "HSE06": -85.2, "methods_agree_on_the_sign": "yes"}, "the rock salt phase's energy over the wurtzite phase's, in meV per formula unit": {"r²SCAN+rVV10": -182.0, "r²SCAN": -182.9, "PBEsol": -176.3, "LDA": -183.7, "HSE06": -179.4, "methods_agree_on_the_sign": "yes"}, "the zinc blende phase's energy over the wurtzite phase's, in meV per formula unit": {"r²SCAN+rVV10": -8.1, "r²SCAN": -8.0, "PBEsol": -7.6, "LDA": -8.0, "HSE06": -8.6, "methods_agree_on_the_sign": "yes"}, "the wurtzite phase's gap, in eV": {"r²SCAN+rVV10": -0.7, "r²SCAN": -0.69, "PBEsol": -0.66, "LDA": -0.74, "HSE06": -0.74, "methods_agree_on_the_sign": "yes"}, "the wurtzite phase's last filled and first empty levels, in eV": {"HSE06": [0.13, -0.62]}}, "phases": {"wurtzite": {"search": "PET-MAD relaxed 51 starts, of which 51 kept this phase, and r²SCAN+rVV10 refined 2.", "r²SCAN+rVV10": {"a_A": 3.218, "c_A": 5.221, "c_over_a": 1.622, "mean_u": 0.3782, "least_and_most_buckling_of_a_column_A": [0.52, 0.69], "volume_per_cation_site_A3": 23.42, "by_element": {"Ga": {"coordination": 4.0, "bond_A": 1.948, "bader_charge_e": 1.66}, "Mg": {"coordination": 4.0, "bond_A": 2.049, "bader_charge_e": 1.7}, "Sn": {"coordination": 4.0, "bond_A": 2.05, "bader_charge_e": 2.04}, "N": {"coordination": 3.9, "bond_A": 1.963, "bader_charge_e": -1.69}}}, "r²SCAN": {"a_A": 3.226, "c_A": 5.233}, "PBEsol": {"a_A": 3.224, "c_A": 5.233}, "LDA": {"a_A": 3.194, "c_A": 5.187}, "gap_eV": {"r²SCAN+rVV10": 1.67, "r²SCAN": 1.67, "PBEsol": 1.23, "LDA": 1.39, "HSE06": 2.52}}, "layered hexagonal (held flat)": {"r²SCAN+rVV10": {"a_A": 3.352, "c_A": 4.685, "c_over_a": 1.397, "mean_u": 0.5, "least_and_most_buckling_of_a_column_A": [0.0, 0.0], "volume_per_cation_site_A3": 22.8, "by_element": {"Ga": {"coordination": 3.6, "bond_A": 1.95, "bader_charge_e": 1.7}, "Mg": {"coordination": 4.2, "bond_A": 2.085, "bader_charge_e": 1.71}, "Sn": {"coordination": 4.4, "bond_A": 2.078, "bader_charge_e": 2.16}, "N": {"coordination": 3.7, "bond_A": 1.968, "bader_charge_e": -1.74}}}, "r²SCAN": {"a_A": 3.354, "c_A": 4.723}, "PBEsol": {"a_A": 3.359, "c_A": 4.701}, "LDA": {"a_A": 3.33, "c_A": 4.653}, "gap_eV": {"r²SCAN+rVV10": 1.38, "r²SCAN": 1.34, "PBEsol": 0.91, "LDA": 1.14, "HSE06": 2.19}, "last_filled_and_first_empty_levels'_shifts_from_the_wurtzite_phase_eV": {"HSE06": [0.46, 0.13]}}, "rock salt": {"search": "PET-MAD relaxed 51 starts, of which 51 kept this phase, and r²SCAN+rVV10 refined 2.", "r²SCAN+rVV10": {"a_A": 4.255, "volume_per_cation_site_A3": 19.26, "by_element": {"Ga": {"coordination": 5.9, "bond_A": 2.113, "bader_charge_e": 1.75}, "Sn": {"coordination": 6.0, "bond_A": 2.153, "bader_charge_e": 2.24}, "Mg": {"coordination": 5.9, "bond_A": 2.195, "bader_charge_e": 1.73}, "N": {"coordination": 5.9, "bond_A": 2.123, "bader_charge_e": -1.78}}}, "r²SCAN": {"a_A": 4.264}, "PBEsol": {"a_A": 4.266}, "LDA": {"a_A": 4.228}, "gap_eV": {"r²SCAN+rVV10": 1.49, "r²SCAN": 1.47, "PBEsol": 0.88, "LDA": 0.92, "HSE06": 2.22}, "last_filled_and_first_empty_levels'_shifts_from_the_wurtzite_phase_eV": {"HSE06": [0.0, -0.3]}}, "zinc blende": {"search": "PET-MAD relaxed 51 starts, of which 51 kept this phase, and r²SCAN+rVV10 refined 2.", "r²SCAN+rVV10": {"a_A": 4.542, "volume_per_cation_site_A3": 23.42, "by_element": {"Ga": {"coordination": 4.0, "bond_A": 1.949, "bader_charge_e": 1.65}, "Sn": {"coordination": 4.0, "bond_A": 2.052, "bader_charge_e": 2.0}, "Mg": {"coordination": 4.0, "bond_A": 2.043, "bader_charge_e": 1.69}, "N": {"coordination": 4.0, "bond_A": 1.964, "bader_charge_e": -1.68}}}, "r²SCAN": {"a_A": 4.551}, "PBEsol": {"a_A": 4.551}, "LDA": {"a_A": 4.509}, "gap_eV": {"r²SCAN+rVV10": 1.55, "r²SCAN": 1.54, "PBEsol": 1.1, "LDA": 1.28, "HSE06": 2.41}, "last_filled_and_first_empty_levels'_shifts_from_the_wurtzite_phase_eV": {"HSE06": [0.04, -0.07]}}}, "r²SCAN+rVV10_structure_of_the_wurtzite_phase": {"cell_A": [[9.655, 0.0, 0.0], [0.0, 11.149, 0.0], [0.0, 0.0, 10.441]], "fractional_positions": {"Ga": "0.9991 0.9990 0.9971; 0.1666 0.2471 0.9977; 0.0023 0.1625 0.2500; 0.1655 0.4101 0.2485; 0.0003 0.9989 0.5009; 0.1658 0.2449 0.5015; 0.9998 0.1657 0.7493; 0.1649 0.4128 0.7521; 0.0026 0.5012 0.9940; 0.1642 0.7531 0.9937; 0.0009 0.6707 0.2534; 0.1639 0.9230 0.2517; 0.9984 0.5014 0.5069; 0.1597 0.7578 0.5058; 0.0011 0.6683 0.7490; 0.1665 0.9192 0.7497; 0.3337 0.9994 0.9971; 0.5014 0.2492 0.9980; 0.3325 0.1669 0.2502; 0.4989 0.4071 0.2484; 0.5004 0.2429 0.5024; 0.3347 0.1632 0.7492; 0.3334 0.4970 0.9956; 0.4984 0.7534 0.9889; 0.5015 0.9269 0.2532; 0.5037 0.7588 0.5095; 0.4981 0.9190 0.7504; 0.8318 0.2472 0.9921; 0.6650 0.1605 0.2511; 0.6676 0.9984 0.5019; 0.8333 0.2446 0.5053; 0.6646 0.1659 0.7497; 0.8337 0.4168 0.7510; 0.6639 0.4992 0.9900; 0.8368 0.7527 0.9923; 0.8343 0.9231 0.2520; 0.6696 0.4991 0.5107; 0.8369 0.7532 0.5061; 0.6684 0.6687 0.7492; 0.8351 0.9178 0.7505", "Mg": "0.3328 0.0015 0.4995; 0.5015 0.4114 0.7535; 0.3315 0.6699 0.7554; 0.6670 0.0002 0.9960", "Sn": "0.3286 0.6692 0.2425; 0.3326 0.4965 0.5062; 0.8368 0.4120 0.2493; 0.6695 0.6722 0.2516", "N": "0.9993 0.0011 0.1862; 0.1643 0.2483 0.1864; 0.9985 0.1661 0.4373; 0.1561 0.4136 0.4354; 0.9992 0.0021 0.6874; 0.1653 0.2481 0.6886; 0.0000 0.1662 0.9373; 0.1657 0.4142 0.9403; 0.0076 0.5052 0.1856; 0.1562 0.7572 0.1848; 0.9985 0.6645 0.4392; 0.1584 0.9149 0.4344; 0.0004 0.4995 0.6916; 0.1585 0.7553 0.6881; 0.0009 0.6654 0.9373; 0.1654 0.9182 0.9393; 0.3320 0.0009 0.1885; 0.5017 0.2457 0.1884; 0.3321 0.1767 0.4336; 0.5101 0.4143 0.4363; 0.3314 0.9991 0.6947; 0.4996 0.2408 0.6848; 0.3332 0.1673 0.9396; 0.4986 0.4162 0.9492; 0.3327 0.4910 0.1916; 0.5007 0.7601 0.1825; 0.3333 0.6742 0.4421; 0.5078 0.9144 0.4364; 0.3259 0.4961 0.6967; 0.5073 0.7533 0.6906; 0.3307 0.6649 0.9561; 0.4929 0.9146 0.9360; 0.6687 0.9991 0.1933; 0.8338 0.2408 0.1840; 0.6690 0.1660 0.4385; 0.8339 0.4149 0.4462; 0.6692 0.9997 0.6892; 0.8339 0.2507 0.6902; 0.6661 0.1743 0.9344; 0.8352 0.4177 0.9418; 0.6609 0.4979 0.1844; 0.8422 0.7552 0.1847; 0.6684 0.6655 0.4474; 0.8343 0.9156 0.4394; 0.6740 0.5036 0.6919; 0.8352 0.7508 0.6902; 0.6679 0.6674 0.9408; 0.8413 0.9135 0.9349"}}, "run_times": ["one phase's search with PET-MAD, and its r²SCAN+rVV10 relaxations in our DFT code, 6 runs (96 atoms): 101 to 210 s each on 8 vCPUs (AMD EPYC, AMD EPYC 9755).", "one route's r²SCAN+rVV10 relaxations and elastic bands in our DFT code, with starts and steps from PET-MAD (96 atoms): 847 s on 8 vCPUs (Intel Xeon 6975P-C).", "r²SCAN+rVV10 single points in our DFT code, with a search for lower electronic states and Bader charges (96 atoms): 590 s on 8 vCPUs (AMD EPYC 9755).", "the phases, bands and saddle relaxed again in r²SCAN, in our DFT code, with steps from PET-MAD (96 atoms): 805 s on 8 vCPUs (AMD EPYC 9755).", "r²SCAN single points in our DFT code, with a search for lower electronic states (96 atoms): 212 s on 8 vCPUs (AMD EPYC 9755).", "the phases, bands and saddle relaxed again in PBEsol, in our DFT code, with steps from PET-MAD (96 atoms): 467 s on 8 vCPUs (AMD EPYC 9755).", "PBEsol single points in our DFT code, with a search for lower electronic states (96 atoms): 110 s on 8 vCPUs (AMD EPYC 9755).", "the phases, bands and saddle relaxed again in LDA, in our DFT code, with steps from PET-MAD (96 atoms): 567 s on 8 vCPUs (AMD EPYC 9755).", "LDA single points in our DFT code, with a search for lower electronic states (96 atoms): 108 s on 8 vCPUs (AMD EPYC 9755).", "HSE06 single points in our DFT code, with a search for lower electronic states (96 atoms): 77 s on one H100."]}